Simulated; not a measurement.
{"formula": "C7H5MgNO5", "space_group": "P2_1/c", "property": "orbital make-up of the electronic states", "method": {"name": "r²SCAN+rVV10, with Löwdin's projections of the states", "program": "our DFT code", "known_error": "In our tests on 61 crystals, our DFT code and VASP agreed within 0.05 eV on a centre and 1 point on a share nine times in ten, but another choice of orbitals often changes a share by 10 to 60% of itself, and typically moves a centre by 0.1 eV, or by 0.3 for an early metal's d and 0.7 for a metal's p."}, "notes": ["Our DFT code projects the states on free atoms' orbitals, made orthogonal by Löwdin's method, and our own script averages over energy, so counts and shares are approximate.", "A shell's centre is the mean energy of the middle 80% of its filled states, over all its element's atoms, and its marks are the means around their 10% and 90% points. Its count includes its share of the bonds, so a formally empty shell has one too.", "What a shell has below the lowest energy that is counted, as in the 2s bands of N, O and F, is left out, so its count can be short.", "Energies are from the valence-band top, and states are counted down to −12 eV. A shell may have gaps between its marks, so its centre is a mean and needn't be a level. Weight in a distant band can pull a mark far out, and the centre too.", "The shares of the highest filled and the lowest empty state are means over any states that are degenerate with them. Those within 0.3 eV can differ, since a flatter band nearby can outweigh that state.", "The rest of the states lies in shells that aren't named, such as most elements' outer s, or in no orbital, as between the atoms. Most metals' empty p shells aren't projected on, so their neighbours' counts and shares take in part of that weight.", "The remaining notes are on the crystal's structure and ground state.", "The gap in r²SCAN+rVV10 is typically 20 to 30% too narrow, by our tests."], "values": {"filled_shells": {"N 2p": {"electrons_per_atom": 3.6, "centre_eV": -3.64, "lower_mark_eV": -9.2, "upper_mark_eV": -0.8}, "H 1s": {"electrons_per_atom": 0.6, "centre_eV": -5.83, "lower_mark_eV": -9.4, "upper_mark_eV": -2.8}, "C 2p": {"electrons_per_atom": 2.5, "centre_eV": -4.86, "lower_mark_eV": -9.7, "upper_mark_eV": -0.9}, "O 2p": {"electrons_per_atom": 4.9, "centre_eV": -2.89, "lower_mark_eV": -6.9, "upper_mark_eV": -0.4}}, "shares_within_0.3_eV_of_the_valence_band_top_percent": {"O 2p": 78, "C 2p": 12, "N 2p": 6, "the rest": 4}, "shares_within_0.3_eV_of_the_conduction_band_bottom_percent": {"C 2p": 68, "O 2p": 19, "N 2p": 8, "the rest": 4}, "shares_of_the_highest_filled_state_percent": {"O 2p": 75, "N 2p": 10, "C 2p": 9, "the rest": 5}, "shares_of_the_lowest_empty_state_percent": {"C 2p": 67, "O 2p": 19, "N 2p": 9, "H 1s": 1, "the rest": 4}}, "structure": {"cell": {"a": 8.795, "b": 9.82, "c": 8.519, "beta": 97.01}, "sites": [["N", "4e", 0.1275, 0.0658, 0.2896], ["H", "4e", 0.0027, 0.2374, 0.589], ["H", "4e", -0.0037, 0.5309, 0.6069], ["H", "4e", 0.2512, 0.6821, 0.066], ["H", "4e", 0.4093, 0.7148, 0.7595], ["H", "4e", 0.4574, 0.6323, 0.9099], ["Mg", "4e", 0.3583, 0.0584, 0.2074], ["C", "4e", 0.005, 0.6818, 0.0211], ["C", "4e", 0.0067, 0.5326, 0.2898], ["C", "4e", 0.1285, 0.1414, 0.4208], ["C", "4e", 0.1448, 0.6505, 0.1071], ["C", "4e", 0.1466, 0.5772, 0.2471], ["C", "4e", 0.2848, 0.1808, 0.501], ["C", "4e", 0.292, 0.5532, 0.3558], ["O", "4e", 0.2767, 0.5138, 0.493], ["O", "4e", 0.2928, 0.2518, 0.1258], ["O", "4e", 0.3852, 0.6313, 0.8115], ["O", "4e", 0.3982, 0.1407, 0.435], ["O", "4e", 0.4154, 0.5799, 0.3023]], "relaxed_in": "r²SCAN+rVV10", "starting_structure": "a measured one from the Crystallography Open Database"}, "ground_state": {"method": "r²SCAN+rVV10", "program": "our DFT code", "energy_above_hull_meV_per_atom": 166, "magnetic_order": "none"}, "run_times": {"this_property": ["Our DFT code, r²SCAN+rVV10 single point with density of states (76 atoms, 3×3×3 k-mesh, 294-point k-mesh for the density of states): 6.1 min on 16 vCPUs (AMD EPYC)."]}}